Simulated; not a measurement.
{"formula": "MgCo4O8", "space_group": "C2/m", "property": "Bader charges", "method": {"name": "r²SCAN+U (U = 2.3 eV on Co), with Bader's analysis of the density", "program": "our DFT code", "known_error": "In our tests on over 100 crystals, our DFT code's and VASP's mean charges of an element differed by 0.01 e in the median, and by about 0.3 e at most, in perchlorates, where our DFT code's match a calculation with all the electrons."}, "notes": ["Sites are numbered by element in the order of the structure's list, and are given only where an element's atoms differ by 0.05 e or more.", "A Bader charge is not an oxidation state: in a salt it's usually smaller, and in an alloy it also counts how the atoms share the space.", "Our own script averages the atoms' charges, and gives any maximum of the density on a bond between two like atoms of a non-metal or metalloid to those atoms.", "The remaining notes are on the crystal's structure and ground state.", "In our tests on oxides, the gap in r²SCAN with a U missed measured ones by 0.5 eV on average, and was about as often too wide as too narrow.", "r²SCAN+U can choose the wrong magnetic order, or give one to a crystal that really has none.", "With a U, an order of the d orbitals can distort a crystal far more than it really does."], "values": {"mean_charges_e": {"Mg": 1.78, "Co": 1.59, "O": -1.02}, "charges_of_unlike_sites_e": {"Co1": 1.48, "Co2": 1.58, "Co3": 1.65, "O1": -0.89, "O2": -1.04, "O3": -1.07}, "mean_basin_volumes_Å3": {"Mg": 4.9, "Co": 6.9, "O": 12.3}}, "structure": {"cell": {"a": 9.672, "b": 5.593, "c": 5.794, "beta": 123.2}, "sites": [["Mg", "2a", 0, 0, 0], ["Co", "2c", 0, 0, 0.5], ["Co", "2d", 0, 0.5, 0.5], ["Co", "4f", 0.25, 0.25, 0.5], ["O", "4i", 0.2331, 0, 0.6928], ["O", "4i", 0.2616, 0, 0.2931], ["O", "8j", 0.0201, 0.2455, 0.295]], "relaxed_in": "r²SCAN+U (U = 2.3 eV on Co)", "starting_structure": "a calculated one from the Alexandria database"}, "ground_state": {"method": "r²SCAN+U", "program": "our DFT code", "energy_above_hull_meV_per_atom": 97, "magnetic_order": "antiferromagnetic"}, "notes_on_the_results": {"notes": ["The remaining notes are on the crystal's structure and ground state.", "The crystal's structure is within 0.1 Å of space group R-3m.", "The crystal's relaxation began in space group R-3m with 13 atoms in the primitive cell, and didn't keep that symmetry."]}, "run_times": {"this_property": ["Our DFT code, r²SCAN+U single point with Bader charges, with its SCF unconverged (26 atoms, 180 k-points, spin-polarised): 8.2 min on 16 vCPUs (AMD EPYC).", "Our DFT code, r²SCAN+U single point with Bader charges (26 atoms, 180 k-points, spin-polarised): 13 min on 32 vCPUs (AMD EPYC).", "Together these used 9.0 vCPU-hours."]}}